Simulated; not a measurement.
{"formula": "BaMg4Au4", "space_group": "P4_2/nmc", "property": "optical response and colour of a metal", "method": {"name": "r²SCAN", "program": "dft", "known_error": "In our tests on 21 metals, its reflectance near 633 nm missed the measured one by 4 percentage points in the median, but by 19 to 28 in copper, TiN and AuAl₂, and in an earlier test by 38 in VN."}, "notes": ["The spectrum is that of independent particles, without local fields or spin–orbit coupling. The free electrons' damping isn't calculated, but taken as 0.1 eV. The transitions between bands are smeared by 0.1 eV, and their lifetimes, which would smooth peaks and dips, are left out.", "A reflectance is a flat surface's at normal incidence, and the colour is that of its mirror reflection in daylight. They and ε are means over polarisations. The film is free-standing and has that mean ε, and the sunlight is AM1.5G. The sphere is far smaller than the wavelength, and a value for a range is a mean over photon energy.", "r²SCAN puts the filled d bands of Au too high, so any transitions from them begin too low, in a true metal by some tenths of an eV.", "The lowest plasmon is taken as the first energy at which ε₁ rises through zero with an ε₂ under 2, or under 5 if that zero is sharp. The strongest peak of energy loss can lie far higher. Over 8 eV ε₁ often grazes zero, so the plasmon can be many eV wide, and another zero could have counted. Its energy hasn't been tested against measurement."], "structure": {"origin_choice": 2, "cell": {"a": 6.84, "c": 8.901}, "sites": [["Ba", "2a", 0.75, 0.25, 0.75], ["Mg", "8g", 0.25, 0.5014, 0.6289], ["Au", "8g", 0.25, 0.0496, 0.9333]], "relaxed_in": "r²SCAN", "starting_structure": "a calculated one from the Alexandria database"}, "values": {"unscreened_plasma_energy_of_free_electrons_eV": 4.38, "polarisation_of_plasmon_and_onset": "none, as they are those of the mean ε", "lowest_plasmon_eV": 8.05, "interband_onset_eV": null, "reflectance_percent": {"450 nm": 65, "550 nm": 70, "633 nm": 73, "650 nm": 73}, "permittivity_at_633_nm": {"ε1": -15, "ε2": 14}, "interband_ε2": {"0.5 eV": 96, "0.75 eV": 59, "1 eV": 39, "1.25 eV": 27, "1.5 eV": 23, "2 eV": 13, "3 eV": 5.0, "5 eV": 3.7}, "plasmonic_quality_−ε1/ε2_at_633_nm": 1.1, "colour_CIELAB": {"L*": 87, "a*": 0, "b*": 5, "C*": 5}, "sunlight_absorbed_by_an_opaque_piece_percent": 28, "daylight_through_a_10_nm_film_percent": 34, "width_of_hyperbolic_range_eV": 0.0, "absorption_of_a_small_sphere_in_water_um2_per_um3": {"400 to 700 nm": 26, "700 to 1350 nm": 4.1}, "mean_interband_ε2_from_800_to_2500_nm": 45}, "ground_state": {"method": "r²SCAN", "program": "dft", "energy_above_hull_meV_per_atom": 41, "magnetic_order": "none"}, "notes_on_the_results": {"notes": ["The free electrons' plasma energy is 4.38 eV (4.4 across c and 4.3 along c). With the transitions between bands, the lowest plasmon lies at 8.05 eV, where the mean ε₁ rises through zero and ε₂, with the free electrons' part, is 1.4. By axis, the lowest plasmons are: 7.93 eV across c and none under 8 eV (a zero at 4.52 eV is too damped) along c.", "Up to 8 eV, the mean ε₂ of the transitions between bands has a local peak of 3.8 at 5.4 eV. It is already over 1 at 0.3 eV, the lowest energy that is looked at, so no onset is given. A clear window, in which it stays under 1 just above the plasmon, is looked for only where the plasmon lies under 5 eV.", "At 633 nm, depending on the polarisation, it reflects 76% across c and 67% along c, a contrast of 9 points.", "Between 0.5 and 5 eV, a small sphere of it in water absorbs with its most prominent peak at 3.94 eV, where its cross-section for each volume is 114 μm² per μm³ and ε is −2.5 + 3.2i. The sphere's plasmon needs ε₁ near −3.5 and a small ε₂.", "From 4.52 eV to 5.57 eV, ε₁ is negative for one polarisation and positive for another. But to count as hyperbolic it has to be larger in size than ε₂ in both, and no such range is 0.05 eV wide. Within that stretch it comes nearest at 4.92 eV, where ε is −1.5 + 3.6i across c and 0.81 + 3.7i along c."]}, "run_times": {"this_property": ["r²SCAN single point with independent-particle optics (18 atoms, 150 k-points, 75-point k-mesh for the optics, 255 bands, k·p interpolation between the k-points): 4.1 min on 4 vCPUs (Intel Xeon)."]}}